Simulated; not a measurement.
{"molecule": "Zr(MeCp)2(OMe)", "what": "How methoxobis(methylcyclopentadienyl)zirconium ionises, takes up an electron and breaks into ions, in the gas", "formula": "C13H17OZr", "ligands": {"MeCp": "methylcyclopentadienyl", "OMe": "methoxo"}, "about": "Each species is calculated as one molecule in vacuum, in its lowest form found. Molecules are chosen to fill series, and some have never been made.", "series": ["The ions of Zr(MeCp)ₙ(OMe), in the gas", "Ions by the loss of OMe from Zr(MeCp)ₙ(OMe), in the gas"], "method": {"program": "PySCF 2.15.1, with density fitting. Our own code converges most of its orbitals, by direct minimisation, moves the atoms, and does some of its sums in a faster order.", "structures": "Relaxed in ωB97X-D3(BJ) and def2-TZVP (def2-SVP on C and H past 12 atoms), with core potentials beyond Kr, and with diffuse s and p functions for an anion. Differences of its forces gave the harmonic vibrations. Hirshfeld's charges and spins rest on spherical, spin-restricted Hartree–Fock atoms in their ground configurations, with fractional fillings.", "search": "A neutral's shapes, conformers and spins were searched with the learned potential OrbMol-v2, and then with DFT. Each ion was relaxed in its likely spins, first in def2-SVP, from the neutral's structure, from forms that the potential proposed and, with up to 8 atoms, from stretched and bent ones. It's the lowest form that any start reached, even if its bonds changed. Other isomers weren't searched for, and may lie lower.", "energies": "Differences of single points on those structures, with all electrons and scalar relativity (X2C), in x2c-TZVPPall with diffuse s, p and d functions (on H, x2c-TZVPall with a diffuse s). Each electronic state is the lowest found in ωB97X-D3(BJ), and the other methods start from it. Open shells are unrestricted, and so is a singlet where that was found to lower it. The main method is ωB97M-V, whose VV10 term is added after convergence, and B2GP-PLYP is a double hybrid. Each species has the spin that is lowest in ωB97M-V, unless all three other functionals put another lower. PBE0, and r²SCAN more so, tend to spread a hole or an extra electron too widely, which makes such ions too stable. An anion counts only if it holds its electron, in ωB97M-V and at its own structure, since the energy of one that doesn't depends on the basis.", "shared_terms": "Every method's value includes the same spin–orbit shift, from two-component X2C with Boettger's screening, in a split-valence basis, with 30% exact and 70% non-collinear Slater exchange, whose spin part is scaled where a transition metal's spin would otherwise change. In tests that scaling itself lowered a state by up to 0.14 eV (2% of an ionisation energy), and which states had it isn't recorded. The shift can also miss much of a degenerate level's lowering, which matters most in small radicals of heavy metals. Adiabatic values and thresholds are for 0 K, with the same unscaled zero-point energies. Vertical ones have none. An affinity is positive where the anion lies below the neutral.", "neutrals_whose_search_was_refined_in_PBE0-D3(BJ)_in_dft": ["Zr(MeCp)2(OMe)", "MeCp", "OCH3"]}, "checks_against_measurements": ["On 24 measured vertical ionisation energies of transition metals' compounds (d⁰ and d¹⁰ halides and oxides, metallocenes and two carbonyls), ωB97M-V is off by a mean of 0.22 eV (2.3%), which passes the limit of 5% that was set beforehand, as do its trends. It had no case like this one, so this counts as unchecked.", "On 23 measured adiabatic ionisation energies of transition metals' compounds (small oxides, carbonyls, Cp compounds and three monofluorides), ωB97M-V is off by a mean of 0.22 eV (2.9%), which passes the limit of 5% that was set beforehand, as do its trends. It had no case like this one, so this counts as unchecked.", "On 36 measured adiabatic electron affinities of transition metals' compounds (mostly oxides and carbonyls, with only two halides), ωB97M-V is off by a mean of 0.20 eV (9.8%), which passes the limit of 12% that was set beforehand, as do its trends. It had no case like this one, so this counts as unchecked.", "On 14 measured vertical detachment energies (two thirds of them of metal halides' closed-shell anions), ωB97M-V is off by a mean of 0.13 eV (2.7%), but that is too few to judge. It gave no value for 1 more. Its mean signed error is -2.0%, and its largest is 0.22 eV. Its differences between related molecules are 17% off, and 5 of the 5 that are clearly not zero have the right sign. The other methods' mean errors are PBE0-D3(BJ) 11.1% on 14, r²SCAN-D4 15.0% on 14, B2GP-PLYP-D3(BJ) 5.4% on 14, CCSD(T) 1.2% on 14.", "On 16 measured thresholds of dissociative ionisation (of halomethanes, three hydrides and three carbonyls), ωB97M-V is off by a mean of 0.25 eV (2.1%), which passes the limit of 3% that was set beforehand, as do its trends. It had no case like this one, so this counts as unchecked.", "Vertical affinities and the other thresholds have no check of their own."], "check_of_the_search": "120 of these molecules, of up to 25 atoms, were drawn at random and calculated again from other starts, with twice the search. Of 63 main-group ones, 59 kept their ionisation energies and adiabatic affinity within 0.05 eV (about 0.5% of an ionisation energy), and in 1 a value changed by over 0.2 eV or only one search found the ion. Of 57 with a transition metal, 54 kept their ionisation energies and adiabatic affinity within 0.05 eV (about 0.5% of an ionisation energy), and in none a value changed by over 0.2 eV or only one search found the ion.", "check_in_a_second_code": "Psi4 1.11 repeated ωB97M-V's single points for 56 small molecules drawn at random, from its own first guess and with no search for the electronic state. Of 99 adiabatic ionisation energies and affinities, 88 agree within 0.02 eV (about 0.2% of an ionisation energy, or 1% of an affinity), and 9 differ by over 0.1 eV. In 8 of those Psi4's total energies are the higher, as they would be if it stopped in a higher state. The median difference is 0.3 meV. ", "doubts": ["Some of these results are doubtful; see the notes after them."], "ionisation": {"vertical_ionisation_energy": {"eV": {"ωB97M-V": 5.48, "PBE0-D3(BJ)": 5.47, "r²SCAN-D4": 5.51, "B2GP-PLYP-D3(BJ)": 5.4}, "agreement": "They agree on its sign, and span 0.11 eV (2% of ωB97M-V's).", "of_which_eV": {"spin–orbit": 0.0}}, "adiabatic_ionisation_energy": {"eV": {"ωB97M-V": 5.41, "PBE0-D3(BJ)": 5.41, "r²SCAN-D4": 5.47, "B2GP-PLYP-D3(BJ)": 5.34}, "agreement": "They agree on its sign, and span 0.13 eV (2% of ωB97M-V's).", "of_which_eV": {"zero-point": 0.04, "spin–orbit": 0.0}}, "the_ion's_relaxation_from_the_neutral's_structure_in_ωB97M-V_eV": -0.11, "the_orbital_that_is_emptied_in_ωB97M-V": {"percent_on": {"Zr 4d": 76, "Zr 5s": 11, "C 2p": 10}, "rms_radius_Å": 1.7, "without_that_electron_it_is_a": "singlet"}}, "attachment": {"adiabatic_electron_affinity": {"eV": {"ωB97M-V": 0.08, "PBE0-D3(BJ)": 0.06, "r²SCAN-D4": 0.12, "B2GP-PLYP-D3(BJ)": 0.17}, "agreement": "They agree on its sign, and span 0.11 eV (138% of ωB97M-V's).", "of_which_eV": {"zero-point": 0.1, "spin–orbit": 0.0}}, "anion's_vertical_detachment_energy": {"eV": {"ωB97M-V": 0.17, "PBE0-D3(BJ)": 0.15, "r²SCAN-D4": 0.18, "B2GP-PLYP-D3(BJ)": 0.26}, "agreement": "They agree on its sign, and span 0.11 eV (65% of ωB97M-V's).", "of_which_eV": {"spin–orbit": 0.0}}, "the_extra_electron's_orbital_in_the_relaxed_anion_in_ωB97M-V": {"percent_on": {"Zr 4d": 64, "C 2p": 20, "Zr 5s": 11}, "rms_radius_Å": 2.1, "without_that_electron_it_is_a": "doublet"}, "notes": ["At the neutral's structure, Zr(MeCp)2(OMe)⁻ isn't bound in these calculations, so no vertical affinity is given."]}, "breaking": {"a_threshold_is": "The least energy that an electron has to bring, for two parts at rest in their lowest forms. An ion can appear later than that, since no barrier or rate of breaking is calculated, and attachment happens only at the molecule's resonances, which aren't calculated either. A negative threshold means that the step gives out energy. To break a bond into neutrals or an ion pair, an electron usually has to excite the molecule first, which can take several eV more than the energy given. Only the breaks that are listed were calculated, and another, such as one within a ligand or the loss of H2 or HX, may need less.", "breaks": [{"parts": [{"species": "Zr(MeCp)(OMe)", "name": "methoxo(methylcyclopentadienyl)zirconium", "spins": {"Zr(MeCp)(OMe)": "triplet", "Zr(MeCp)(OMe)⁺": "doublet", "Zr(MeCp)(OMe)⁻": "doublet"}, "in_ωB97M-V_eV": {"adiabatic ionisation energy": 5.47, "adiabatic electron affinity": 0.42}}, {"species": "MeCp", "name": "methylcyclopentadienyl radical", "spins": {"MeCp": "doublet", "MeCp⁺": "triplet", "MeCp⁻": "singlet"}, "in_ωB97M-V_eV": {"adiabatic ionisation energy": 8.0, "adiabatic electron affinity": 1.6}}], "thresholds": [{"bond dissociation energy at 0 K": "Zr(MeCp)2(OMe) → Zr(MeCp)(OMe) + MeCp", "eV": {"ωB97M-V": 4.5, "PBE0-D3(BJ)": 4.3, "r²SCAN-D4": 4.16, "B2GP-PLYP-D3(BJ)": 4.59}, "agreement": "They agree on its sign, and span 0.43 eV (10% of ωB97M-V's).", "of_which_eV": {"zero-point": -0.17, "spin–orbit": 0.0}}, {"dissociative ionisation": "e⁻ + Zr(MeCp)2(OMe) → Zr(MeCp)(OMe)⁺ + MeCp + 2 e⁻", "eV": {"ωB97M-V": 9.97, "PBE0-D3(BJ)": 9.89, "r²SCAN-D4": 9.88, "B2GP-PLYP-D3(BJ)": 10.17}, "agreement": "They agree on its sign, and span 0.29 eV (3% of ωB97M-V's).", "of_which_eV": {"zero-point": -0.14, "spin–orbit": 0.0}, "dissociation_energy_of_Zr(MeCp)2(OMe)⁺_into_these_in_ωB97M-V_eV": 4.55}, {"dissociative ionisation": "e⁻ + Zr(MeCp)2(OMe) → Zr(MeCp)(OMe) + MeCp⁺ + 2 e⁻", "eV": {"ωB97M-V": 12.5, "PBE0-D3(BJ)": 12.2, "r²SCAN-D4": 12.01, "B2GP-PLYP-D3(BJ)": 12.47}, "agreement": "They agree on its sign, and span 0.49 eV (4% of ωB97M-V's).", "of_which_eV": {"zero-point": -0.13, "spin–orbit": 0.0}, "dissociation_energy_of_Zr(MeCp)2(OMe)⁺_into_these_in_ωB97M-V_eV": 7.09}, {"dissociative attachment": "e⁻ + Zr(MeCp)2(OMe) → Zr(MeCp)(OMe)⁻ + MeCp", "eV": {"ωB97M-V": 4.08, "PBE0-D3(BJ)": 4.01, "r²SCAN-D4": 3.81, "B2GP-PLYP-D3(BJ)": 4.37}, "agreement": "They agree on its sign, and span 0.56 eV (14% of ωB97M-V's).", "of_which_eV": {"zero-point": -0.2, "spin–orbit": -0.01}, "dissociation_energy_of_Zr(MeCp)2(OMe)⁻_into_these_in_ωB97M-V_eV": 4.16}, {"dissociative attachment": "e⁻ + Zr(MeCp)2(OMe) → Zr(MeCp)(OMe) + MeCp⁻", "eV": {"ωB97M-V": 2.9, "PBE0-D3(BJ)": 2.75, "r²SCAN-D4": 2.66, "B2GP-PLYP-D3(BJ)": 2.93}, "agreement": "They agree on its sign, and span 0.27 eV (9% of ωB97M-V's).", "of_which_eV": {"zero-point": -0.18, "spin–orbit": 0.0}, "dissociation_energy_of_Zr(MeCp)2(OMe)⁻_into_these_in_ωB97M-V_eV": 2.97}, {"ion pair": "e⁻ + Zr(MeCp)2(OMe) → Zr(MeCp)(OMe)⁺ + MeCp⁻ + e⁻", "eV": {"ωB97M-V": 8.37, "PBE0-D3(BJ)": 8.34, "r²SCAN-D4": 8.37, "B2GP-PLYP-D3(BJ)": 8.52}, "agreement": "They agree on its sign, and span 0.18 eV (2% of ωB97M-V's).", "of_which_eV": {"zero-point": -0.16, "spin–orbit": 0.0}}]}, {"parts": [{"species": "Zr(MeCp)2", "name": "bis(methylcyclopentadienyl)zirconium", "spins": {"Zr(MeCp)2": "triplet", "Zr(MeCp)2⁺": "doublet", "Zr(MeCp)2⁻": "quartet"}, "in_ωB97M-V_eV": {"adiabatic ionisation energy": 5.01, "adiabatic electron affinity": 0.25}}, {"species": "OCH3", "name": "methoxy radical", "spins": {"OCH3": "doublet", "OCH3⁺": "singlet", "OCH3⁻": "singlet"}, "in_ωB97M-V_eV": {"adiabatic ionisation energy, to OCH3⁺ (rearranged)": 7.17, "adiabatic electron affinity": 1.46}, "notes": ["OCH3⁺ has 1 stretched or broken C–H bond (1.89 Å) and 1 new O–H contact at a bonding distance (0.98 Å).", "In the search's def2-SVP, the lowest form with the neutral's bonds is a triplet 3.5 eV higher, which may not be a minimum."]}], "thresholds": [{"bond dissociation energy at 0 K": "Zr(MeCp)2(OMe) → Zr(MeCp)2 + OCH3", "eV": {"ωB97M-V": 4.8, "PBE0-D3(BJ)": 4.59, "r²SCAN-D4": 4.63, "B2GP-PLYP-D3(BJ)": 4.93}, "agreement": "They agree on its sign, and span 0.34 eV (7% of ωB97M-V's).", "of_which_eV": {"zero-point": -0.16, "spin–orbit": 0.0}}, {"dissociative ionisation": "e⁻ + Zr(MeCp)2(OMe) → Zr(MeCp)2⁺ + OCH3 + 2 e⁻", "eV": {"ωB97M-V": 9.81, "PBE0-D3(BJ)": 9.62, "r²SCAN-D4": 9.73, "B2GP-PLYP-D3(BJ)": 9.93}, "agreement": "They agree on its sign, and span 0.31 eV (3% of ωB97M-V's).", "of_which_eV": {"zero-point": -0.12, "spin–orbit": 0.0}, "dissociation_energy_of_Zr(MeCp)2(OMe)⁺_into_these_in_ωB97M-V_eV": 4.4}, {"dissociative ionisation": "e⁻ + Zr(MeCp)2(OMe) → Zr(MeCp)2 + OCH3⁺ (rearranged) + 2 e⁻", "eV": {"ωB97M-V": 11.98, "PBE0-D3(BJ)": 11.95, "r²SCAN-D4": 12.07, "B2GP-PLYP-D3(BJ)": 12.11}, "agreement": "They agree on its sign, and span 0.16 eV (1% of ωB97M-V's).", "of_which_eV": {"zero-point": -0.05, "spin–orbit": 0.0}, "dissociation_energy_of_Zr(MeCp)2(OMe)⁺_into_these_in_ωB97M-V_eV": 6.56}, {"dissociative attachment": "e⁻ + Zr(MeCp)2(OMe) → Zr(MeCp)2⁻ + OCH3", "eV": {"ωB97M-V": 4.55, "PBE0-D3(BJ)": 4.17, "r²SCAN-D4": 4.12, "B2GP-PLYP-D3(BJ)": 4.57}, "agreement": "They agree on its sign, and span 0.45 eV (10% of ωB97M-V's).", "of_which_eV": {"zero-point": -0.22, "spin–orbit": 0.0}, "dissociation_energy_of_Zr(MeCp)2(OMe)⁻_into_these_in_ωB97M-V_eV": 4.63}, {"dissociative attachment": "e⁻ + Zr(MeCp)2(OMe) → Zr(MeCp)2 + OCH3⁻", "eV": {"ωB97M-V": 3.34, "PBE0-D3(BJ)": 3.21, "r²SCAN-D4": 3.24, "B2GP-PLYP-D3(BJ)": 3.43}, "agreement": "They agree on its sign, and span 0.22 eV (7% of ωB97M-V's).", "of_which_eV": {"zero-point": -0.19, "spin–orbit": 0.0}, "dissociation_energy_of_Zr(MeCp)2(OMe)⁻_into_these_in_ωB97M-V_eV": 3.42}, {"ion pair": "e⁻ + Zr(MeCp)2(OMe) → Zr(MeCp)2⁺ + OCH3⁻ + e⁻", "eV": {"ωB97M-V": 8.35, "PBE0-D3(BJ)": 8.25, "r²SCAN-D4": 8.34, "B2GP-PLYP-D3(BJ)": 8.43}, "agreement": "They agree on its sign, and span 0.18 eV (2% of ωB97M-V's).", "of_which_eV": {"zero-point": -0.15, "spin–orbit": 0.0}}]}], "notes": ["In ωB97M-V the lowest dissociative ionisation here is e⁻ + Zr(MeCp)2(OMe) → Zr(MeCp)2⁺ + OCH3 + 2 e⁻, at 9.81 eV. It's the lowest in the other methods too.", "In ωB97M-V the lowest dissociative attachment here is e⁻ + Zr(MeCp)2(OMe) → Zr(MeCp)(OMe) + MeCp⁻, at 2.90 eV. It's the lowest in the other methods too."]}, "structures": [{"species": "Zr(MeCp)2(OMe)", "spin": "doublet", "⟨S²⟩_in_ωB97M-V": 0.75, "in_ωB97X-D3(BJ)": {"parts": [{"part": "Zr", "count": 1, "Hirshfeld_charge_e": 0.41, "Hirshfeld_spin": 0.77}, {"part": "MeCp", "count": 1, "distances_Å": {"Zr–C": [2.465, 2.479, 2.493, 2.535, 2.552]}, "Hirshfeld_charge_e": -0.08, "Hirshfeld_spin": 0.11}, {"part": "MeCp", "count": 1, "distances_Å": {"Zr–C": [2.477, 2.48, 2.481, 2.51, 2.525]}, "Hirshfeld_charge_e": -0.07, "Hirshfeld_spin": 0.12}, {"part": "OMe", "count": 1, "distances_Å": {"Zr–O": 1.958}, "Hirshfeld_charge_e": -0.25, "Hirshfeld_spin": 0.01}], "angles_degrees": {"MeCp–Zr–MeCp": [133], "MeCp–Zr–O": [111, 116]}, "zero_point_energy_eV": 7.265, "atoms_Å": "Zr 0.000 0.000 0.000; C 2.303 0.927 -0.513; C 2.341 0.555 0.852; C 2.591 1.462 2.024; C 2.157 -0.855 0.912; C 2.024 -1.345 -0.414; C 2.095 -0.240 -1.304; H 2.409 1.943 -0.896; H 2.098 1.084 2.932; H 2.223 2.482 1.835; H 3.671 1.535 2.236; H 2.148 -1.453 1.824; H 1.843 -2.382 -0.695; H 2.055 -0.280 -2.392; C -0.922 1.790 1.450; C -2.056 1.030 1.043; C -2.940 0.210 1.941; C -2.187 1.180 -0.356; C -1.151 2.034 -0.829; C -0.385 2.428 0.299; H -0.570 1.904 2.476; H -2.362 -0.250 2.757; H -3.437 -0.595 1.382; H -3.722 0.839 2.397; H -2.937 0.684 -0.974; H -1.008 2.367 -1.857; H 0.471 3.103 0.284; C -2.079 -2.535 -0.350; O -1.004 -1.670 -0.193; H -1.851 -3.321 -1.095; H -2.325 -3.038 0.604; H -2.986 -2.001 -0.695"}}, {"species": "Zr(MeCp)2(OMe)⁺", "spin": "singlet", "spins_relaxed": ["singlet", "triplet"], "starts_relaxed": {"by the learned potential": 60, "by DFT": 6}, "in_ωB97X-D3(BJ)": {"parts": [{"part": "Zr", "count": 1, "Hirshfeld_charge_e": 0.72}, {"part": "MeCp", "count": 2, "distances_Å": {"Zr–C": [2.46, 2.46, 2.466, 2.491, 2.491]}, "Hirshfeld_charge_e": 0.2}, {"part": "OMe", "count": 1, "distances_Å": {"Zr–O": 1.899}, "Hirshfeld_charge_e": -0.12}], "angles_degrees": {"MeCp–Zr–MeCp": [134], "MeCp–Zr–O": [113]}, "zero_point_energy_eV": 7.308, "atoms_Å": "Zr 0.000 0.000 0.000; C -1.846 -0.894 1.368; C -2.132 -1.288 0.041; C -3.315 -0.868 -0.783; C -1.086 -2.176 -0.365; C -0.205 -2.373 0.732; C -0.648 -1.553 1.795; H -2.444 -0.202 1.963; H -4.105 -1.633 -0.716; H -3.053 -0.756 -1.846; H -3.733 0.081 -0.423; H -1.019 -2.674 -1.335; H 0.671 -3.020 0.740; H -0.191 -1.476 2.782; C 1.969 0.464 -1.411; C 1.935 1.515 -0.462; C 1.731 2.972 -0.750; C 2.132 0.921 0.820; C 2.351 -0.476 0.649; C 2.230 -0.766 -0.728; H 1.841 0.584 -2.489; H 1.153 3.116 -1.673; H 2.707 3.466 -0.881; H 1.208 3.477 0.074; H 2.165 1.463 1.768; H 2.564 -1.190 1.444; H 2.351 -1.744 -1.195; C -1.944 2.509 -0.922; O -1.053 1.479 -0.559; H -1.407 3.467 -1.005; H -2.404 2.273 -1.895; H -2.740 2.607 -0.166"}}, {"species": "Zr(MeCp)2(OMe)⁻", "spin": "singlet", "spins_relaxed": ["singlet", "triplet"], "electronic_energies_of_other_low_spins_over_this_one_eV": {"triplet": {"ωB97M-V": 0.34, "PBE0-D3(BJ)": 0.22, "r²SCAN-D4": 0.21, "B2GP-PLYP-D3(BJ)": 0.43}}, "starts_relaxed": {"by the learned potential": 60, "by DFT": 6}, "in_ωB97X-D3(BJ)": {"parts": [{"part": "Zr", "count": 1, "Hirshfeld_charge_e": 0.29}, {"part": "MeCp", "count": 1, "distances_Å": {"Zr–C": [2.368, 2.449, 2.459, 2.585, 2.605]}, "Hirshfeld_charge_e": -0.47}, {"part": "MeCp", "count": 1, "distances_Å": {"Zr–C": [2.412, 2.465, 2.476, 2.566, 2.569]}, "Hirshfeld_charge_e": -0.47}, {"part": "OMe", "count": 1, "distances_Å": {"Zr–O": 2.023}, "Hirshfeld_charge_e": -0.35}], "angles_degrees": {"MeCp–Zr–MeCp": [132], "MeCp–Zr–O": [109, 119]}, "zero_point_energy_eV": 7.161, "atoms_Å": "Zr 0.000 0.000 0.000; C 2.294 0.980 -0.677; C 2.405 0.714 0.702; C 2.679 1.720 1.785; C 2.182 -0.678 0.910; C 1.963 -1.266 -0.385; C 2.012 -0.229 -1.379; H 2.354 1.975 -1.126; H 1.902 1.678 2.565; H 2.703 2.744 1.382; H 3.653 1.528 2.268; H 2.290 -1.200 1.860; H 1.750 -2.319 -0.575; H 1.967 -0.347 -2.460; C -0.989 1.652 1.540; C -2.142 0.992 1.015; C -3.053 0.088 1.799; C -2.212 1.246 -0.368; C -1.120 2.074 -0.758; C -0.376 2.342 0.436; H -0.739 1.750 2.596; H -2.502 -0.797 2.161; H -3.891 -0.267 1.179; H -3.474 0.608 2.677; H -2.946 0.804 -1.046; H -0.957 2.507 -1.744; H 0.491 2.998 0.504; C -2.265 -2.353 -0.498; O -1.087 -1.685 -0.267; H -2.152 -3.130 -1.287; H -2.636 -2.873 0.413; H -3.083 -1.677 -0.834"}}], "notes_on_the_results": {"doubts": ["The methods disagree on the spin of Zr(MeCp)(OMe)⁻: the quartet is lower in PBE0-D3(BJ), by up to 0.03 eV. The relaxed Zr(MeCp)(OMe)⁻ is taken as the doublet in every method.", "In the reference determinant of B2GP-PLYP-D3(BJ), Zr(MeCp)(OMe)⁻ is a mixture of spins (⟨S²⟩ is 1.25, against 0.75 for a pure doublet), which makes B2GP-PLYP-D3(BJ) less sure.", "The methods disagree on the spin of MeCp⁺: the singlet is lower in ωB97M-V, by up to 0.04 eV. The relaxed MeCp⁺ is taken as the triplet in every method.", "Zr(MeCp)2(OMe)⁻ holds its electron so weakly that more diffuse functions might bind it markedly more."]}, "run_times": ["ωB97X-D3(BJ) relaxations of a neutral species, with its vibrations, and its single points in four functionals and with spin–orbit coupling, and its ions at that structure, its Hartree–Fock orbitals and its dipole in small fields, in PySCF, 2 runs (27 to 32 atoms): 4,508 to 4,764 s each on 16 vCPUs (AMD EPYC).", "search over the ions' shapes, conformers and spins, with the learned potential OrbMol-v2, 5 runs (5 to 32 atoms): 34 to 1,345 s each on 4 vCPUs (AMD EPYC, Intel Xeon).", "ωB97X-D3(BJ) relaxations of a cation, with its vibrations, and its single points in four functionals and with spin–orbit coupling, in PySCF, 2 runs (27 to 32 atoms): 2,594 to 5,558 s each on 16 vCPUs (AMD EPYC).", "ωB97X-D3(BJ) relaxations of an anion, with its vibrations, and its single points in four functionals and with spin–orbit coupling, in PySCF, 2 runs (27 to 32 atoms): 7,858 to 10,011 s each on 16 vCPUs (AMD EPYC).", "search over shapes, conformers and spins, with the learned potential OrbMol-v2, 2 runs (19 to 27 atoms): 148 to 610 s each on 4 vCPUs (AMD EPYC).", "ωB97X-D3(BJ) relaxations of a neutral species, with its vibrations, and its single points in four functionals and with spin–orbit coupling, and its ions at that structure, its Hartree–Fock orbitals and its dipole in small fields, in PySCF (19 atoms): 3,881 s on 8 vCPUs (AMD EPYC).", "ωB97X-D3(BJ) relaxations of a cation, with its vibrations, and its single points in four functionals and with spin–orbit coupling, in PySCF (19 atoms): 1,992 s on 8 vCPUs (Intel Xeon).", "ωB97X-D3(BJ) relaxations of an anion, with its vibrations, and its single points in four functionals and with spin–orbit coupling, in PySCF (19 atoms): 4,525 s on 8 vCPUs (AMD EPYC).", "ωB97X-D3(BJ) relaxations of a neutral species, with its vibrations, and its single points in four functionals and with spin–orbit coupling, and its ions at that structure, its Hartree–Fock orbitals and its dipole in small fields, in PySCF, 2 runs (5 to 13 atoms): 64 to 669 s each on 4 vCPUs (AMD EPYC).", "ωB97X-D3(BJ) relaxations of a cation, with its vibrations, and its single points in four functionals and with spin–orbit coupling, in PySCF, 2 runs (5 to 13 atoms): 71 to 481 s each on 4 vCPUs (AMD EPYC).", "ωB97X-D3(BJ) relaxations of an anion, with its vibrations, and its single points in four functionals and with spin–orbit coupling, in PySCF, 2 runs (5 to 13 atoms): 70 to 534 s each on 4 vCPUs (AMD EPYC)."]}